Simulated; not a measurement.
{"formula": "Cu5GaP", "space_group": "P4/mmm", "property": "plasma frequency and Fermi velocity", "method": {"name": "r²SCAN", "program": "The DFT code and BoltzTraP2 26.3.1", "known_error": "In our tests on 28 metals, its plasma frequencies missed the measured ones by 13% in the median and were mostly too high, most of all in the magnets Fe and FeSn, at 1.7 and 2.6 times the measured."}, "notes": ["BoltzTraP2 interpolated the bands from 220 irreducible k-points. The sums over the Fermi surface are at 300 K, without spin–orbit coupling. The plasma frequency is Drude's, unscreened. All electrons are taken to have one mean free path λ, which isn't calculated. Correlations that make electrons heavier are left out."], "structure": {"cell": {"a": 3.821, "c": 6.102}, "sites": [["Cu", "1a", 0, 0, 0], ["Cu", "4i", 0, 0.5, 0.2809], ["Ga", "1c", 0.5, 0.5, 0], ["P", "1b", 0, 0, 0.5]], "relaxed_in": "r²SCAN", "starting_structure": "a calculated one from the Alexandria database"}, "values": {"plasma_frequency_eV": 6.46, "rms_fermi_velocity_1e5_m_per_s": 8.36, "resistivity_times_mean_free_path_1e-16_ohm_m2": 10.3, "lowest_plasma_frequency_eV": 6.13, "highest_plasma_frequency_eV": 6.61, "resistivity_times_mean_free_path_along_best_axis_1e-16_ohm_m2": 9.82, "resistivity_times_mean_free_path_along_worst_axis_1e-16_ohm_m2": 11.5}, "ground_state": {"method": "r²SCAN", "program": "dft", "energy_above_hull_meV_per_atom": 72, "magnetic_order": "none"}, "notes_on_the_results": {"notes": ["The plasma frequency is 6.61 eV in the ab plane and 6.13 along c, with a root mean square of 6.46. On their own k-mesh, these sums have 0.29 states per eV and atom at the Fermi level.", "The resistivity times λ is 9.82 × 10⁻¹⁶ Ω m² in the ab plane and 11.5 along c, with a harmonic mean of 10.3."]}, "run_times": {"this_property": ["r²SCAN single point with band energies, 3 runs (7 atoms, 500 k-points): from 11 s (bands at 90 k-points) to 18 s (bands at 320 k-points) on 4 vCPUs (AMD EPYC), summing to 43 s.", "BoltzTraP2, band interpolation and Boltzmann transport, 2 runs (7 atoms, 4 bands): 8 s (90 irreducible k-points) and 9 s (220 irreducible k-points) on 4 vCPUs (AMD EPYC).", "Together these used 4.0 vCPU-minutes."]}}